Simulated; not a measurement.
{"formula": "SrCu2(BO3)2", "space_group": "I4/mcm", "property": "magnetic ordering temperature, exchange couplings and magnons", "method": {"name": "r²SCAN+U (U = 3 eV on Cu) fit to collinear orders' energies, with a classical Monte Carlo", "program": "The DFT code and UppASD 6.0.2", "known_error": "Our tests had too few crystals with such spins to give its error."}, "notes": ["These values belong to the calculated collinear order, which may well not be the real one, and another order would have others.", "The couplings are from the energies of collinear orders, with the relaxed crystal held. 18 runs were made, in cells of up to 44 atoms. The k-meshes have 16 to 32 points.", "Without a U, this fit gave KCuF₃ five times its measured temperature, so with spins on Cu its temperatures may be far too high.", "The model leaves out anisotropy, which can hold a collinear order against a small gain.", "The Curie–Weiss temperature is much rougher than an ordering temperature, and can have the wrong sign where couplings compete.", "A coupling's neighbours are the number of such pairs that an atom of its first site has, on average.", "With the same couplings, quantum spins S would have mean-field and Curie–Weiss temperatures (S + 1)/S times as large as these classical ones.", "With a U the couplings and magnons may still be too strong. Classical spins order too low, which can hide that in the temperature.", "The remaining notes are on the crystal's structure and ground state.", "In our tests on ten oxides and oxychlorides of divalent Cu, the gap in r²SCAN with a U missed measured ones by 0.4 eV on average, and was from 1.0 too narrow to 0.4 too wide.", "r²SCAN+U can choose the wrong magnetic order, or give one to a crystal that really has none."], "caution": "Some of these results are doubtful; see the notes after them.", "values": {"neel_temperature_K": null, "mean_field_temperature_K": null, "curie_weiss_temperature_K": -67, "model_keeps_the_order": false, "magnon_bandwidth_meV": null, "mean_spins_with_what_they_induce_μB": {"Cu": 1.0}, "chief_couplings": [{"pair": "Cu–Cu", "distance_Å": 2.92, "neighbours": 1, "spins": "opposed", "J_meV": -6.22}, {"pair": "Cu–Cu", "distance_Å": 3.9, "neighbours": 4, "spins": "half opposed", "J_meV": -0.09}, {"pair": "Cu–Cu", "distance_Å": 5.14, "neighbours": 4, "spins": "half opposed", "J_meV": -2.61}, {"pair": "Cu–Cu", "distance_Å": 7.19, "neighbours": 4, "spins": "parallel", "J_meV": -0.05}, {"pair": "Cu–Cu", "distance_Å": 7.27, "neighbours": 2, "spins": "opposed", "J_meV": -0.11}]}, "structure": {"cell": {"a": 9.03, "c": 6.627}, "sites": [["Sr", "4a", 0, 0, 0.25], ["Cu", "8h", 0.1142, 0.6142, 0], ["B", "8h", 0.2954, 0.7954, 0], ["O", "8h", 0.402, 0.902, 0], ["O", "16k", 0.1459, 0.8274, 0]], "relaxed_in": "r²SCAN+U (U = 3 eV on Cu)", "starting_structure": "a measured one from the Crystallography Open Database"}, "ground_state": {"method": "r²SCAN+U", "program": "dft", "energy_above_hull_meV_per_atom": 25, "magnetic_order": "antiferromagnetic"}, "notes_on_the_results": {"notes": ["They are fitted to E = −Σ J e·e over pairs of unit vectors, so a positive J favours parallel spins. There are 9 couplings, out to 7.3 Å, which take in those of longer bonds. Of the couplings, 4 are too small to tell from none, and taken as none. The fit misses the energies by 0.07 meV per spin, where those energies span 12 meV per spin.", "All of one atom's couplings add up to: Cu +6.25 meV. In such a sum each counts as positive where it favours this order. In the model, parallel spins lie 12 meV per spin above this order, with the structure held.", "Cooled in UppASD, the model ends in a spiral or canted state, 1.1 meV per spin below this order. That gain is 25.8% of the cooled state's energy. In that state the Cu–Cu pairs at 5.14 Å that are parallel in this order have a mean cosine of −0.38, and the Cu–Cu pairs at 5.14 Å that are opposed in this order have a mean cosine of −0.38.", "In a classical Monte Carlo (UppASD) the cooled state orders at 4.0 K, against 33 K in mean field. Since that state isn't the collinear order that was calculated, neither of its temperatures is given as a value. In one direction its order has next to no stiffness, since its layers or chains are hardly coupled or since couplings cancel, and a lone layer or chain of such spins never quite orders. So the Monte Carlo's figure is only an estimate: the temperature at which the order spreads across the finite sample that was simulated, or across one of its layers. Whether and where the real crystal orders would depend on its anisotropy and on quantum fluctuations, which are left out."]}, "run_times": {"this_property": ["r²SCAN+U single point, 6 runs (spin-polarised): from 15 s (22 atoms, 32 k-points) to 29 s (44 atoms, 16 k-points) on 4 vCPUs (AMD EPYC), summing to 2.1 min.", "r²SCAN+U single point, 12 runs (44 atoms, 16 k-points, spin-polarised): 12 to 31 s each on 16 vCPUs (AMD EPYC), summing to 4.1 min.", "UppASD, classical Heisenberg Monte Carlo temperature scan with the model's ground state (4 spins and 30 couplings per cell, supercells of some thousands of spins): 29 s on 16 vCPUs (AMD EPYC).", "Together these used 82 vCPU-minutes."]}}